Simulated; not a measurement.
{"formula": "Nd2Ni12As7", "space_group": "P-6", "property": "orbital make-up of the electronic states", "method": {"name": "r²SCAN, with Löwdin's projections of the states", "program": "our DFT code", "known_error": "In our tests on 61 crystals, our DFT code and VASP agreed within 0.05 eV on a centre and 1 point on a share nine times in ten, but another choice of orbitals often changes a share by 10 to 60% of itself, and typically moves a centre by 0.1 eV, or by 0.3 for an early metal's d and 0.7 for a metal's p."}, "notes": ["Our DFT code projects the states on free atoms' orbitals, made orthogonal by Löwdin's method, and our own script averages over energy, so counts and shares are approximate.", "A shell's centre is the mean energy of the middle 80% of its filled states, over all its element's atoms, and its marks are the means around their 10% and 90% points. Its count includes its share of the bonds, so a formally empty shell has one too.", "Energies are from the Fermi level, and states are counted down to −12 eV, or −17 for Nd 5d, As 4s and As 4p. A shell may have gaps between its marks, so its centre is a mean and needn't be a level. Weight in a distant band can pull a mark far out, and the centre too.", "Densities of states are of both spins, and are converged to about 5%, except beside narrow peaks and in dips. Those at the Fermi level are averaged over about 0.1 eV, so beside a steep edge they take in its tail.", "The rest of the states lies in shells that aren't named, such as most elements' outer s, or in no orbital, as between the atoms. Most metals' empty p shells aren't projected on, so their neighbours' counts and shares take in part of that weight.", "The d shell of Nd is wide enough to take in part of the neighbours' states, so its weight in the filled states and at the Fermi level can be too high.", "The remaining notes are on the crystal's structure and ground state.", "Nd is calculated as trivalent, with its 4f electrons held in the core, so their moment and levels are left out. Its PAW file is pslibrary's, regenerated with an added f projector that was set by agreement with VASP."], "structure": {"cell": {"a": 9.328, "c": 3.873}, "sites": [["Nd", "1a", 0, 0, 0], ["Nd", "1d", "1/3", "2/3", 0.5], ["Ni", "3j", 0.1007, 0.3913, 0], ["Ni", "3j", 0.3896, 0.2041, 0], ["Ni", "3k", 0.0408, 0.7566, 0.5], ["Ni", "3k", 0.5571, 0.1285, 0.5], ["As", "1e", "2/3", "1/3", 0], ["As", "3j", 0.0682, 0.6257, 0], ["As", "3k", 0.2665, 0.0344, 0.5]], "relaxed_in": "r²SCAN", "starting_structure": "a calculated one from the Materials Project"}, "values": {"filled_shells": {"Nd 5d": {"electrons_per_atom": 2.5, "centre_eV": -3.17, "lower_mark_eV": null, "upper_mark_eV": -0.4}, "Ni 3d": {"electrons_per_atom": 8.9, "centre_eV": -2.04, "lower_mark_eV": -3.9, "upper_mark_eV": -0.8}, "As 4s": {"electrons_per_atom": 1.6, "centre_eV": -12.46, "lower_mark_eV": -13.4, "upper_mark_eV": -8.5}, "As 4p": {"electrons_per_atom": 3.8, "centre_eV": -4.87, "lower_mark_eV": -6.8, "upper_mark_eV": -1.9}}, "states_at_the_fermi_level_per_eV_per_atom": 0.47, "mean_states_per_eV_per_atom_in_ranges_from_the_fermi_level": {"−1.5 to 0 eV": 1.12, "−0.3 to 0 eV": 0.77, "0 to 0.3 eV": 0.38, "0 to 1.5 eV": 0.42}, "shares_at_the_fermi_level_percent": {"Ni 3d": 66, "As 4p": 18, "Nd 5d": 9, "As 4s": 2, "the rest": 5}, "states_at_the_fermi_level_per_eV_per_atom_of_its_element": {"Nd 5d": 0.46, "Ni 3d": 0.55, "As 4s": 0.022, "As 4p": 0.26}}, "ground_state": {"method": "r²SCAN", "program": "our DFT code", "energy_above_hull_meV_per_atom": 3, "magnetic_order_without_4f_moments": "none"}, "notes_on_the_results": {"notes": ["Part of Nd 5d lies far down, among the s bands, which pull its lower mark down to −9.5 eV, so that isn't given as a value.", "Within 1.5 eV of the Fermi level the density of states, per eV and atom and averaged over about 0.1 eV, is highest (2.54) at the lower end of that range. Within 1.5 eV of the Fermi level it is lowest (0.28) at the upper end of that range."]}, "run_times": {"this_property": ["Our DFT code, r²SCAN single point with density of states (21 atoms, 225 k-points, 1,088-point k-mesh for the density of states): 1.9 min on 16 vCPUs (AMD EPYC)."]}}